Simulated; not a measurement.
{"formula": "LiGaBr3", "space_group": "P2_1/m", "property": "infrared spectrum", "method": {"name": "r²SCAN+rVV10, from the harmonic vibrations at Γ and the Born charges, with the response to a field in r²SCAN", "program": "dft", "known_error": "In our tests of r²SCAN on 200 measured infrared and Raman lines of 41 crystals, half of the frequencies were within 1.6% and nine in ten within 7%, soft ones worst, but no intensity was compared with a measurement."}, "notes": ["By symmetry, the optical modes are 14Ag + 10Bg, seen in Raman spectra alone; and 15Au + 18Bu, seen in infrared spectra alone.", "Only a few kinds of bond are examined in naming a mode's motion, so it may also stretch others.", "The lines are at their harmonic, transverse frequencies. Stability away from Γ wasn't calculated. Intensities are areas, averaged over directions and for a mole of the formula as it's written. A relative one has the largest as 100, and is null where symmetry forbids the line. Brackets give the direction of the field that is absorbed. Only the main shares of the kinetic energy are given.", "The remaining notes are on the crystal's structure and ground state.", "The gap of a halide in r²SCAN+rVV10 is typically 25 to 35% too narrow, by our tests."], "structure": {"cell": {"a": 6.504, "b": 10.339, "c": 7.876, "beta": 92.88}, "sites": [["Li", "2a", 0, 0, 0], ["Li", "2d", 0.5, 0, 0.5], ["Ga", "2e", 0.0242, 0.25, 0.539], ["Ga", "2e", 0.1361, 0.25, 0.254], ["Br", "2e", 0.6597, 0.25, 0.5697], ["Br", "2e", 0.8625, 0.25, 0.0388], ["Br", "4f", 0.1695, 0.0669, 0.6917], ["Br", "4f", 0.3425, 0.069, 0.1802]], "relaxed_in": "r²SCAN+rVV10", "starting_structure": "a calculated one from the Materials Project"}, "values": {"infrared_active_lines": 33, "strongest_line_cm-1": 201, "its_intensity_km_per_mol": 175, "total_intensity_km_per_mol": 1026, "highest_polar_longitudinal_frequency_cm-1": 317, "lines": [{"frequency_cm-1": 41, "symmetry": "Au (∥ b)", "relative_intensity": 2, "raman_active": false, "kinetic_energy": "Br 94%", "motion": "turns GaBr₃ groups"}, {"frequency_cm-1": 43, "symmetry": "Ag", "relative_intensity": null, "raman_active": true, "kinetic_energy": "Br 72%, Ga 28%", "motion": "shifts GaBr₃ groups"}, {"frequency_cm-1": 46, "symmetry": "Bg", "relative_intensity": null, "raman_active": true, "kinetic_energy": "Br 88%", "motion": "shifts GaBr₃ groups"}, {"frequency_cm-1": 50, "symmetry": "Au (∥ b)", "relative_intensity": 0, "raman_active": false, "kinetic_energy": "Br 93%", "motion": "turns GaBr₃ groups"}, {"frequency_cm-1": 54, "symmetry": "Bu (⊥ b)", "relative_intensity": 1, "raman_active": false, "kinetic_energy": "Br 90%", "motion": "turns GaBr₃ groups"}, {"frequency_cm-1": 56, "symmetry": "Ag", "relative_intensity": null, "raman_active": true, "kinetic_energy": "Br 74%, Ga 26%", "motion": "shifts GaBr₃ groups"}, {"frequency_cm-1": 60, "symmetry": "Bg", "relative_intensity": null, "raman_active": true, "kinetic_energy": "Br 85%, Ga 15%", "motion": "shifts GaBr₃ groups"}, {"frequency_cm-1": 61, "symmetry": "Ag", "relative_intensity": null, "raman_active": true, "kinetic_energy": "Br 74%, Ga 26%", "motion": "shifts GaBr₃ groups"}, {"frequency_cm-1": 62, "symmetry": "Ag", "relative_intensity": null, "raman_active": true, "kinetic_energy": "Br 96%"}, {"frequency_cm-1": 63, "symmetry": "Bg", "relative_intensity": null, "raman_active": true, "kinetic_energy": "Br 98%", "motion": "turns GaBr₃ groups"}, {"frequency_cm-1": 64, "symmetry": "Au (∥ b)", "relative_intensity": 2, "raman_active": false, "kinetic_energy": "Br 90%", "motion": "turns GaBr₃ groups"}, {"frequency_cm-1": 66, "symmetry": "Bu (⊥ b)", "relative_intensity": 1, "raman_active": false, "kinetic_energy": "Br 92%"}, {"frequency_cm-1": 71, "symmetry": "Ag", "relative_intensity": null, "raman_active": true, "kinetic_energy": "Br 96%", "motion": "turns GaBr₃ groups"}, {"frequency_cm-1": 72, "symmetry": "Au (∥ b)", "relative_intensity": 0, "raman_active": false, "kinetic_energy": "Br 78%, Ga 19%", "motion": "shifts GaBr₃ groups"}, {"frequency_cm-1": 73, "symmetry": "Bg", "relative_intensity": null, "raman_active": true, "kinetic_energy": "Br 84%, Ga 16%", "motion": "turns GaBr₃ groups"}, {"frequency_cm-1": 76, "symmetry": "Bu (⊥ b)", "relative_intensity": 1, "raman_active": false, "kinetic_energy": "Br 88%"}, {"frequency_cm-1": 76, "symmetry": "Au (∥ b)", "relative_intensity": 3, "raman_active": false, "kinetic_energy": "Br 78%", "motion": "turns GaBr₃ groups"}, {"frequency_cm-1": 83, "symmetry": "Bu (⊥ b)", "relative_intensity": 1, "raman_active": false, "kinetic_energy": "Br 77%, Ga 19%"}, {"frequency_cm-1": 83, "symmetry": "Bg", "relative_intensity": null, "raman_active": true, "kinetic_energy": "Br 99%", "motion": "turns GaBr₃ groups"}, {"frequency_cm-1": 86, "symmetry": "Bg", "relative_intensity": null, "raman_active": true, "kinetic_energy": "Br 83%, Ga 17%", "motion": "turns GaBr₃ groups"}, {"frequency_cm-1": 89, "symmetry": "Bu (⊥ b)", "relative_intensity": 1, "raman_active": false, "kinetic_energy": "Br 61%, Ga 34%", "motion": "bends GaBr₃ groups"}, {"frequency_cm-1": 94, "symmetry": "Ag", "relative_intensity": null, "raman_active": true, "kinetic_energy": "Br 97%", "motion": "bends GaBr₃ groups"}, {"frequency_cm-1": 94, "symmetry": "Au (∥ b)", "relative_intensity": 2, "raman_active": false, "kinetic_energy": "Br 66%, Li 25%", "motion": "bends GaBr₃ groups"}, {"frequency_cm-1": 96, "symmetry": "Bu (⊥ b)", "relative_intensity": 4, "raman_active": false, "kinetic_energy": "Br 77%, Ga 19%"}, {"frequency_cm-1": 98, "symmetry": "Ag", "relative_intensity": null, "raman_active": true, "kinetic_energy": "Br 69%, Ga 31%", "motion": "bends GaBr₃ groups"}, {"frequency_cm-1": 103, "symmetry": "Bg", "relative_intensity": null, "raman_active": true, "kinetic_energy": "Br 89%", "motion": "bends GaBr₃ groups"}, {"frequency_cm-1": 104, "symmetry": "Bu (⊥ b)", "relative_intensity": 1, "raman_active": false, "kinetic_energy": "Br 63%, Ga 21%, Li 16%", "motion": "bends GaBr₃ groups"}, {"frequency_cm-1": 105, "symmetry": "Au (∥ b)", "relative_intensity": 1, "raman_active": false, "kinetic_energy": "Br 69%, Ga 21%", "motion": "bends GaBr₃ groups"}, {"frequency_cm-1": 109, "symmetry": "Ag", "relative_intensity": null, "raman_active": true, "kinetic_energy": "Br 92%", "motion": "bends GaBr₃ groups"}, {"frequency_cm-1": 112, "symmetry": "Ag", "relative_intensity": null, "raman_active": true, "kinetic_energy": "Br 74%, Ga 26%", "motion": "bends GaBr₃ groups"}, {"frequency_cm-1": 119, "symmetry": "Bg", "relative_intensity": null, "raman_active": true, "kinetic_energy": "Br 89%", "motion": "bends GaBr₃ groups"}, {"frequency_cm-1": 126, "symmetry": "Au (∥ b)", "relative_intensity": 35, "raman_active": false, "kinetic_energy": "Li 69%, Br 31%"}, {"frequency_cm-1": 139, "symmetry": "Au (∥ b)", "relative_intensity": 11, "raman_active": false, "kinetic_energy": "Li 81%, Br 19%"}, {"frequency_cm-1": 141, "symmetry": "Bu (⊥ b)", "relative_intensity": 74, "raman_active": false, "kinetic_energy": "Li 81%, Br 18%"}, {"frequency_cm-1": 161, "symmetry": "Bu (⊥ b)", "relative_intensity": 9, "raman_active": false, "kinetic_energy": "Br 84%"}, {"frequency_cm-1": 164, "symmetry": "Bu (⊥ b)", "relative_intensity": 72, "raman_active": false, "kinetic_energy": "Li 72%, Br 23%"}, {"frequency_cm-1": 166, "symmetry": "Ag", "relative_intensity": null, "raman_active": true, "kinetic_energy": "Br 89%"}, {"frequency_cm-1": 172, "symmetry": "Au (∥ b)", "relative_intensity": 21, "raman_active": false, "kinetic_energy": "Li 90%"}, {"frequency_cm-1": 186, "symmetry": "Au (∥ b)", "relative_intensity": 11, "raman_active": false, "kinetic_energy": "Li 70%, Br 21%"}, {"frequency_cm-1": 187, "symmetry": "Bu (⊥ b)", "relative_intensity": 8, "raman_active": false, "kinetic_energy": "Br 49%, Li 39%"}, {"frequency_cm-1": 190, "symmetry": "Bu (⊥ b)", "relative_intensity": 49, "raman_active": false, "kinetic_energy": "Li 60%, Br 26%"}, {"frequency_cm-1": 195, "symmetry": "Au (∥ b)", "relative_intensity": 77, "raman_active": false, "kinetic_energy": "Li 72%, Br 15%"}, {"frequency_cm-1": 198, "symmetry": "Ag", "relative_intensity": null, "raman_active": true, "kinetic_energy": "Br 69%, Ga 31%", "motion": "stretches Ga–Br symmetrically"}, {"frequency_cm-1": 201, "symmetry": "Bu (⊥ b)", "relative_intensity": 100, "raman_active": false, "kinetic_energy": "Li 63%, Br 25%"}, {"frequency_cm-1": 220, "symmetry": "Au (∥ b)", "relative_intensity": 45, "raman_active": false, "kinetic_energy": "Li 48%, Br 27%, Ga 25%"}, {"frequency_cm-1": 222, "symmetry": "Bg", "relative_intensity": null, "raman_active": true, "kinetic_energy": "Ga 56%, Br 44%", "motion": "stretches Ga–Br antisymmetrically"}, {"frequency_cm-1": 232, "symmetry": "Ag", "relative_intensity": null, "raman_active": true, "kinetic_energy": "Ga 58%, Br 42%", "motion": "stretches Ga–Br antisymmetrically"}, {"frequency_cm-1": 239, "symmetry": "Ag", "relative_intensity": null, "raman_active": true, "kinetic_energy": "Ga 55%, Br 45%", "motion": "stretches Ga–Br antisymmetrically"}, {"frequency_cm-1": 241, "symmetry": "Bu (⊥ b)", "relative_intensity": 3, "raman_active": false, "kinetic_energy": "Li 83%"}, {"frequency_cm-1": 242, "symmetry": "Au (∥ b)", "relative_intensity": 4, "raman_active": false, "kinetic_energy": "Li 38%, Ga 37%, Br 25%", "motion": "stretches Ga–Br antisymmetrically"}, {"frequency_cm-1": 252, "symmetry": "Bu (⊥ b)", "relative_intensity": 5, "raman_active": false, "kinetic_energy": "Ga 45%, Li 28%, Br 28%", "motion": "stretches Ga–Br antisymmetrically"}, {"frequency_cm-1": 257, "symmetry": "Bg", "relative_intensity": null, "raman_active": true, "kinetic_energy": "Ga 57%, Br 43%", "motion": "stretches Ga–Br antisymmetrically"}, {"frequency_cm-1": 275, "symmetry": "Bu (⊥ b)", "relative_intensity": 30, "raman_active": false, "kinetic_energy": "Li 40%, Ga 35%, Br 25%", "motion": "stretches Ga–Br antisymmetrically"}, {"frequency_cm-1": 295, "symmetry": "Au (∥ b)", "relative_intensity": 3, "raman_active": false, "kinetic_energy": "Li 68%, Ga 21%"}, {"frequency_cm-1": 296, "symmetry": "Bu (⊥ b)", "relative_intensity": 8, "raman_active": false, "kinetic_energy": "Li 80%"}, {"frequency_cm-1": 313, "symmetry": "Ag", "relative_intensity": null, "raman_active": true, "kinetic_energy": "Ga 88%", "motion": "stretches Ga–Br symmetrically"}, {"frequency_cm-1": 316, "symmetry": "Bu (⊥ b)", "relative_intensity": 0, "raman_active": false, "kinetic_energy": "Ga 79%", "motion": "stretches Ga–Br symmetrically"}]}, "ground_state": {"method": "r²SCAN+rVV10", "program": "dft", "energy_above_hull_meV_per_atom": 0, "magnetic_order": "none"}, "notes_on_the_results": {"notes": ["The Born charges, as means over directions and each element's atoms, are 1.24 for Li, 2.03 for Ga and −1.09 for Br. A line's dipole needn't follow from the mean Born charges, since their principal values run from 0.82 to 1.60 for Li and from −1.91 to −0.52 for Br."]}, "run_times": {"this_property": ["r²SCAN+rVV10 finite-difference Γ-point phonons with their ground state (20 atoms, 24 k-points): 2.5 min on 16 vCPUs (AMD EPYC).", "r²SCAN DFPT permittivity and Born charges with their ground state (20 atoms, 24 k-points, further k-points of its own for the field's response): 26 s on 16 vCPUs (AMD EPYC).", "Together these used 47 vCPU-minutes."]}}